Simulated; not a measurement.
{"formula": "Sc6ReO12", "space_group": "R-3", "property": "effective masses", "method": {"name": "r²SCAN without spin–orbit coupling or phonons, as the bare bands' conductivity masses, averaged over each edge's carriers at 300 K", "program": "The DFT code and BoltzTraP2 26.3.1", "known_error": "We have no test on magnets or on bands as narrow as its electrons' and holes', whose masses depend strongly on the functional, and whose real carriers often hop as small polarons."}, "notes": ["A carrier's mass is the harmonic mean over directions.", "The distance to the next band is the least at one k-point, among the states within 0.1 eV of the edge.", "Spin–orbit coupling on its heavy atoms can change the masses markedly.", "The moments are held in their order, which a real crystal may have lost at 300 K. Another order, even of nearly the same energy, can halve or double a heavy mass.", "The remaining notes are on the crystal's structure and ground state.", "The magnetic orders were compared without spin–orbit coupling, which is strong on Re, and can change which is lowest.", "r²SCAN can choose the wrong magnetic order, or give one to a crystal that really has none."], "caution": "Some of these results are doubtful; see the notes after them.", "values": {"electron_mass_mₑ": 6.9, "electron_masses_by_direction_mₑ": {"in the ab plane": 7.7, "along c": 5.8}, "electron_density_of_states_mass_mₑ": 11, "effective_density_of_conduction_states_at_300_K_per_cm3": 8.7e+20, "distance_to_the_next_conduction_band_of_its_spin_eV": 0.0, "hole_mass_mₑ": 43, "hole_masses_by_direction_mₑ": {"in the ab plane": 44, "along c": 42}, "hole_density_of_states_mass_mₑ": 22, "effective_density_of_valence_states_at_300_K_per_cm3": 2.6e+21, "distance_to_the_next_valence_band_of_its_spin_eV": 2.05}, "structure": {"cell": {"a": 9.25, "c": 8.698}, "sites": [["Sc", "18f", 0.0329, 0.2489, 0.6401], ["Re", "3a", 0, 0, 0], ["O", "18f", 0.0243, 0.1858, 0.8818], ["O", "18f", 0.0245, 0.217, 0.3945]], "relaxed_in": "r²SCAN", "starting_structure": "a calculated one from the Materials Project"}, "ground_state": {"method": "r²SCAN", "program": "dft", "energy_above_hull_meV_per_atom": 14, "magnetic_order": "antiferromagnetic", "kind_of_order_is_decided_in_this_method": false}, "notes_on_the_results": {"notes": ["The gap of these bands, 0.57 eV, is well under HSE06's, 1.75, but HSE06 can overstate the gaps of such compounds, so either may be the nearer.", "The real crystal may be a metal, without these band edges.", "The magnetic cell is twice as large as the crystal's primitive cell. That folds the bands, so the next band can be the same one, brought from another wavevector.", "The remaining notes are on the crystal's structure and ground state.", "The magnetic order is undecided, since the lowest states are too close to rank with confidence.", "The gap depends on the order: in r²SCAN and on the same k-points, another state, with a net moment of 1.0 μB per formula unit, has a gap that is 0.15 eV narrower.", "Without a U, the gap in r²SCAN of a compound with moments on an open d shell can be several times too narrow."]}, "run_times": {"this_property": ["r²SCAN single point with band energies, 6 runs (38 atoms, 80 k-points, spin-polarised): from 14 s (bands at 1 k-point) to 2.6 min (bands at 320 k-points) on 16 vCPUs (AMD EPYC), summing to 7.8 min.", "BoltzTraP2, band interpolation and Boltzmann transport (38 atoms, 10 bands, 218 irreducible k-points): 5 s on 4 vCPUs (AMD EPYC).", "Together these used 2.1 vCPU-hours."]}}